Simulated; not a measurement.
{"formula": "GaVO4", "space_group": "C2/m", "property": "point defect", "of": {"defect": "interstitial Ga"}, "method": {"name": "r²SCAN supercell at one k-point, searched from several starting structures in PBEsol, relaxed in VASP, given its energies by single points in our DFT code, corrected for its size, and set against HSE06's band edges", "program": "VASP 6.6.1 for the supercells' structures, with our DFT code for their energies, our DFT code for the band edges and the permittivity, and pydefect 0.10.1 for the correction", "known_error": "This sort of defect wasn't checked systematically, but donors' levels deeper than 0.1 eV were 0.4 eV from measured ones on average, and anion vacancies' 0.6 eV; formation energies were 0.5 eV off for Schottky and Frenkel pairs, nearly all in halides, and a like calculation of neutral oxygen vacancies was 0.8 eV off. All those tests but the oxygen vacancies' had VASP's energies for the supercells, and not our DFT code's. The cells weren't relaxed again in our DFT code, which would usually change the energies only slightly. A capture's relaxation and emission peak are more sensitive to that."}, "notes": ["Charges from +3 to −1 were calculated, in a supercell of 96 atoms whose images lie 9.8 Å apart. There, at one mean-value k-point, away from Γ, VASP relaxed eight defect structures with PBEsol, and then, with r²SCAN, the best at each charge that the defect held. A relaxation stops, often at its first step in the second functional, once it is predicted to gain under 4 meV more in the first or 8 meV in the second, and that gain is counted. One that runs out of steps may have up to 50 meV left. The size correction (after Kumagai and Oba) uses a static permittivity of 16 to 75 by axis.", "The remaining notes are on the crystal's structure and ground state.", "In our tests on thirteen oxides of pentavalent V, the gap in r²SCAN was from 13% narrower than the measured one to 30% wider, and more often wider."], "values": {"host_band_gap_eV": 3.71, "stable_charges": [3, 2, 1, 0], "transition_levels": [{"charges": "+3/+2", "above_valence_band_eV": 2.18, "below_conduction_band_eV": 1.53}, {"charges": "+2/+1", "above_valence_band_eV": 3.21, "below_conduction_band_eV": 0.5}, {"charges": "+1/0", "above_valence_band_eV": null, "below_conduction_band_eV": null}], "formation_energy_with_fermi_level_at_valence_band_top_eV": {"+3": -4.11, "+2": -1.92, "+1": 1.29, "0": null}, "formation_energy_with_fermi_level_in_mid_gap_eV": 1.46, "growth_for_these_energies": {"favours_the_defect": "most", "chemical_potentials_from_elements_at_0_K_eV": {"Ga": -3.07}, "in_equilibrium_with": ["the phases into which the crystal would decompose, in its place", "solid Ga₂O₃ from the Materials Project", "solid GaV₃O₉ from Alexandria", "solid V₆O₁₃ from the Materials Project"]}, "opposite_growth": {"chemical_potentials_from_elements_at_0_K_eV": {"Ga": -3.57}, "in_equilibrium_with": ["the phases into which the crystal would decompose, in its place", "O₂ gas at 1000 K and 1 bar", "solid Ga₂O₃ from the Materials Project"], "adds_to_formation_energy_eV": 0.5}, "unpaired_electrons": {"+3": 0, "+2": 1, "+1": 0, "0": null}, "capture_of_a_carrier": {"charge_before": 2, "captures": "hole", "zero_phonon_line_eV": 2.18, "relaxation_energy_eV": 0.76, "mean_phonon_energy_meV": 80, "huang_rhys_factor": 9.4, "classical_barrier_to_nonradiative_capture_eV": 0.67, "emission_peak_if_radiative_eV": 1.43, "emission_width_at_300_K_eV": 0.61}}, "structure": {"cell": {"a": 12.028, "b": 3.615, "c": 6.548, "beta": 107.58}, "sites": [["Ga", "4i", 0.1991, 0, 0.3076], ["V", "4i", 0.0996, 0, 0.7348], ["O", "4i", 0.0488, 0, 0.3491], ["O", "4i", 0.1366, 0, 0.9978], ["O", "4i", 0.2557, 0, 0.6515], ["O", "4i", 0.3712, 0, 0.3046]], "relaxed_in": "r²SCAN", "starting_structure": "a calculated one from the Alexandria database"}, "ground_state": {"method": "r²SCAN", "program": "our DFT code", "energy_above_hull_meV_per_atom": 24, "magnetic_order": "none"}, "notes_on_the_results": {"notes": ["Aligned by the mean electrostatic potential, HSE06's valence-band top lies 0.69 eV below r²SCAN's, and its conduction-band bottom 0.50 eV above r²SCAN's, whose gap is 2.53 eV with the supercell's settings. Unless it is said below, a deep level stays put while those edges move, so its depth changes by that edge's shift.", "The formation energies and levels are from single points in our DFT code with r²SCAN, at the same k-point, on the structures that VASP relaxed: the perfect cell's and the defect's at charges of +3, +2, +1 and 0. The elements' energies are our DFT code's too, as the chemical potentials are. The structures, the spins, the orbitals that decide which states count and the relaxation that follows a capture are VASP's. So are r²SCAN's own gap and band edges above, and the energy by which the perfect crystal traps a carrier, which therefore compares only roughly with the energies here.", "At a charge of 0 the electron has a wide orbital made of the band's own states, so that electron's energy is counted from the conduction-band bottom, and moves with it from r²SCAN to HSE06.", "At a charge of +3, it has 6 O at 2.01 to 2.31 Å. At a charge of +2, with one unpaired electron and 79% of the atoms' spin on one V, it has 5 O at 1.92 to 2.07 Å. At a charge of +1, it has 10 O at 2.39 to 2.90 Å. At a charge of 0, with one unpaired electron and 81% of the atoms' spin on eight V, it has 9 O at 2.39 to 2.89 Å.", "These energies put the crystal 9 meV per atom above its competing phases of other formulas, which is within the functional's error, so it is taken as level with them, which narrows the chemical potentials' range or fixes them. From its element at 0 K, whatever else that would form, it costs 3.07 eV less.", "At a charge of +2 the defect can capture a hole from the valence-band top, which frees 2.18 eV. The atoms then move, by 2.9 amu^½ Å in mass-weighted distance, and give 0.76 eV to phonons, so the emission peaks at 1.43 eV. Of that relaxation, 0.30 eV is the correction for the cell's size, mostly for the ions' polarisation beyond it. The motion and its forces are only those within the cell. By the forces that set off that motion, the phonons' mean energy is 80 meV, and so the Huang–Rhys factor is 9.4. That makes the band 0.58 eV wide at half its height in the cold, and 0.61 eV at 300 K. The two states' parabolas cross 0.67 eV up, which is the classical barrier to capture without light. Any error in HSE06's gap passes into these energies. Stiff modes rule the phonons' mean energy, so the Huang–Rhys factor is a lower bound. The hole is taken from its band's edge, though by this method it first traps itself in this crystal, by 0.49 eV, which would lower the zero-phonon line by as much. In our tests in GaN, this method's emission peaks were 0.15 to 0.9 eV too low.", "O₂ is taken as no richer than at 1000 K and 1 bar, and all else is at 0 K. With the Fermi level near enough to the valence-band top its energy is below zero, so it would form until it had pushed the Fermi level back.", "The level (+1/0) is probably shallow, since nearly all of its depth is the correction for the cell's size. Each charge's spin was chosen at a k-point that splits degenerate levels, and in PBEsol unless another came close there, so a higher one may be the true one. Only its likeliest places were calculated, so a lower one may have been missed. Only the nearest neighbours are listed, so longer bonds may be left out. In such a compound of V, HSE06's gap may be too wide as well as too narrow, and the levels' depths err with it. The edges' error also passes into the formation energies of charged states, and of those with a shallow or localised carrier.", "At some charges this defect may be lower with a carrier that traps itself beside it, since such a trap wasn't sought at every charge. So the values that this is likeliest to change aren't given, and the others are for the structures that were found.", "The remaining notes are on the crystal's structure and ground state.", "The crystal lies 24 meV per atom above another structure of this formula, one built by analogy with a form of InVO₄, in space group Cmcm."]}, "run_times": {"this_property": ["Our DFT code, r²SCAN single point (12 atoms, 80 k-points): 9 s on 4 vCPUs (Intel Xeon).", "Our DFT code, HSE06 single point with band energies (12 atoms, 80 k-points, bands at 7 k-points): 1.8 min on 16 vCPUs (Intel Xeon).", "Our DFT code, r²SCAN single point with band energies (12 atoms, 196 k-points, bands at 4 k-points): 8 s on 4 vCPUs (Intel Xeon).", "Our DFT code, r²SCAN DFPT Γ-point phonons, permittivity and Born charges with their ground state (12 atoms, 108 k-points, further k-points of its own for the field's response): 27 s on 16 vCPUs (AMD EPYC).", "pydefect, finite-size charge corrections, 12 runs: 2 to 5 s each on 4 vCPUs (AMD EPYC), summing to 41 s.", "Our DFT code, r²SCAN single point, 5 runs (1 k-point): from 52 s (97 atoms, charged cell) to 2.7 min (97 atoms, spin-polarised, charged cell) on 4 vCPUs (Intel Xeon), summing to 8.2 min.", "Its runs, timed or not, include those on the perfect crystal, and any on an element, but not those behind its hull of competing phases."]}}